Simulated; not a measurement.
{"formula": "CdGeO3", "space_group": "R-3", "property": "elastic stiffness", "method": {"name": "r²SCAN, from the stresses under strains of about 1% with the atoms relaxed, at 0 K", "program": "dft", "known_error": "In our tests of r²SCAN on semiconductors and insulators without moments, the bulk modulus was typically 6% from the measured one (167 crystals), and the shear modulus 4%, mostly too high (57)."}, "notes": ["The constants are the independent ones, in Voigt's notation, with x along a and y in the plane of a and b.", "The first three moduli are a polycrystal's, as Hill's means of Reuss's and Voigt's bounds, and they give the sound speeds and the Debye temperature. The hydrostatic bulk modulus is a single crystal's, in the limit of zero pressure. The minimum conductivity is Cahill's estimate of what vibrations alone would carry in the same solid fully disordered, at high temperature, and isn't the crystal's.", "An elastically stable crystal can still have unstable vibrations.", "The remaining notes are on the crystal's structure and ground state.", "The measured crystal that matches it was made under high pressure, and may be only metastable at normal pressure.", "A real form can lie above another if it is made at high pressure or temperature. DFT can also misrank two forms, as r²SCAN puts rutile above anatase, and hcp Co above bcc.", "The gap of an oxide of Zn, Cd, In or tetravalent Sn in r²SCAN is often half the real one."], "caution": "The crystal's structure or ground state is in some doubt; see the notes after the results.", "values": {"bulk_modulus_GPa": 176, "shear_modulus_GPa": 60.6, "young_modulus_GPa": 163, "poisson_ratio": 0.35, "elastically_stable": true, "elastic_constants_GPa": {"C11": 326, "C12": 153, "C13": 104, "C33": 243, "C44": 39.2, "C14": 12.1, "C15": 15.1}, "density_g_per_cm3": 6.83, "hydrostatic_bulk_modulus_GPa": 172, "bulk_modulus_bounds_GPa": [172, 180], "shear_modulus_bounds_GPa": [52.8, 68.5], "universal_anisotropy_index": 1.5, "bulk_over_shear_modulus": 2.9, "young_moduli_along_x_y_z_GPa": [220, 220, 198], "linear_compressibilities_along_x_y_z_per_TPa": [1.47, 1.47, 2.87], "longitudinal_sound_speed_km_per_s": 6.13, "transverse_sound_speed_km_per_s": 2.98, "mean_sound_speed_km_per_s": 3.35, "debye_temperature_K": 444, "minimum_lattice_thermal_conductivity_W_per_m_K": 1.3}, "measured": ["Measured on Cd2Ge2O6 (diopside type, C2/c): density 5.7 g/cm³ (direct density measurement).", "Measured on CdGeO3 (phase not stated): longitudinal speed of sound 4.78 km/s (polycrystal, complex structure, not garnet, bulk density 5.71 g/cm3).", "Measured on CdGeO3 (phase not stated): transverse speed of sound 2.44 km/s (polycrystal, complex structure, not garnet, bulk density 5.71 g/cm3)."], "structure": {"cell": {"a": 5.111, "c": 15.016}, "sites": [["Cd", "6c", 0, 0, 0.1336], ["Ge", "6c", 0, 0, 0.3405], ["O", "18f", 0.0103, 0.3933, 0.929]], "relaxed_in": "r²SCAN", "starting_structure": "a measured one from the Crystallography Open Database"}, "ground_state": {"method": "r²SCAN", "program": "dft", "energy_above_hull_meV_per_atom": 12, "magnetic_order": "none"}, "notes_on_the_results": {"notes": ["The remaining notes are on the crystal's structure and ground state.", "Another structure of this formula, one from the Materials Project in space group I4_1/a, lies 7 meV per atom below the crystal."]}, "run_times": {"this_property": ["r²SCAN relaxation in a fixed cell for the elastic constants, 4 runs (10 atoms, 196 k-points, 5 steps): 14 to 20 s each on 16 vCPUs (AMD EPYC), summing to 63 s.", "r²SCAN relaxation in a fixed cell for the elastic constants (10 atoms, 196 k-points, 1 step): 7 s on 4 vCPUs (Intel Xeon 6975P-C).", "Together these used 17 vCPU-minutes."]}}